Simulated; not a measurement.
{"formula": "CaRhO3", "space_group": "P6_322", "property": "relaxed structure and formation energy", "method": {"name": "r²SCAN", "program": "dft", "known_error": "On oxides and halides in our tests, it missed measured formation enthalpies by 0.07 eV per atom and volumes by 1% on average. Its competing phases and elements may have used any of our builds. Put on one zero, their energies agreed within 0.13 meV per atom in nine of ten, but about one magnetic run in fifty ended in another state."}, "notes": ["A learned potential took the relaxation's first steps, and DFT finished it. No distortion of lower symmetry was looked for, except any that an order of spins or orbitals brings, so the crystal may be unstable against one.", "The hull is built from a list of measured and predicted phases of these elements, in the same method. Most of those were relaxed by a learned potential and then loosely by DFT, which in a few left the potential's cell as it was.", "In our tests the cohesive energies of 22 transition metals missed by 0.4 eV per atom on average, and a compound carries its elements' errors in proportion.", "The states at the Fermi level are averaged over about 0.1 eV.", "The formation energy is relative to fcc Ca, fcc Rh and O₂ molecules.", "Without a U, r²SCAN can turn an insulating oxide or halide with moments into a metal.", "The calculation leaves out spin–orbit coupling, which is strong on Rh, and can change or remove the moments, and with them the order and any gap.", "r²SCAN can give a metal moments that are too large, or that the real one lacks, and can choose the wrong order."], "caution": "Some of these results are doubtful; see the notes after them.", "structure": {"cell": {"a": 5.453, "c": 5.191}, "sites": [["Ca", "2c", "1/3", "2/3", 0.25], ["Rh", "2b", 0, 0, 0.25], ["O", "6g", 0.7205, 0, 0]], "relaxed_in": "r²SCAN", "before_relaxation": {"source": "a calculated one from the Alexandria database", "space_group": "P6_322", "cell": {"a": 5.527, "c": 5.241}, "sites": [["Ca", "2c", "1/3", "2/3", 0.25], ["Rh", "2b", 0, 0, 0.25], ["O", "6g", 0.7187, 0, 0]]}}, "values": {"formation_energy_eV_per_atom": -1.856, "energy_above_hull_meV_per_atom": 63, "cohesive_energy_eV_per_atom": 5.06, "band_gap_eV": 0.0, "states_at_fermi_level_per_eV_per_atom": 0.3, "unenhanced_sommerfeld_coefficient_mJ_per_K2_per_mol_of_atoms": 0.7, "density_g_per_cm3": 4.75, "volume_Å3_per_atom": 13.37, "magnetic_order": "antiferromagnetic", "kind_of_order_is_decided_in_this_method": false, "net_moment_μB_per_formula_unit": 0.0, "dimensions_of_bonding": 3, "is_polar": false, "nearest_neighbours_Å": {"Rh–O": 2.0, "Ca–O": 2.37}, "neighbours": {"Ca": "6 O at 2.37 Å [CaO₆ octahedron, angles 79 to 97°]", "Rh": "6 O at 2.00 Å [RhO₆ octahedron, angles 82 to 98°]", "O": "2 Rh at 2.00 Å (81° apart) and 2 Ca at 2.37 Å"}, "shortest_distances_of_other_pairs_Å": {"Rh–Rh": 2.6, "Ca–Rh": 3.15}, "lowest_mixture_of_other_formulas": [{"formula": "Ca5Rh3O12", "space_group": "P-62m", "share_of_atoms": 0.667, "formation_energy_eV_per_atom": -2.113, "structure_is_from": "our own calculations"}, {"formula": "CaRh3O6", "space_group": "P2_1/c", "share_of_atoms": 0.333, "formation_energy_eV_per_atom": -1.457, "structure_is_by_analogy": true}], "energy_above_that_mixture_meV_per_atom": 39}, "notes_on_the_results": {"notes": ["Through its 6 O, Ca shares edges with 3 Rh, and corners with 6 Ca (Ca–O–Ca 119°) and 6 Rh. Through its 6 O, Rh shares faces with 2 Rh, edges with 3 Ca, and corners with 6 Ca.", "The crystal lies 63 meV per atom above another structure of this formula, one from the Materials Project in space group Cmcm. That structure has a formation energy of −1.919 eV per atom and 11.1 Å³ per atom, and is listed with 10 atoms in its primitive cell. On its own mesh of k-points, that structure's gap is zero in r²SCAN (a full calculation may find another magnetic order, and a gap that differs by about 1 eV). The Materials Project or the COD lists a sample in that space group.", "The magnetic order is undecided, since the lowest states are too close to rank with confidence.", "It has no gap, as the valence and conduction bands overlap, by at least 0.62 eV."]}, "run_times": {"relaxation_and_ground_state": ["The learned potential PET-MAD, first guess at the structure, which DFT may not use (10 atoms): 16 s on 4 vCPUs (AMD EPYC).", "r²SCAN single point, 7 runs: from 6 s (10 atoms, 162 k-points, light settings) to 28 s (10 atoms, 810 k-points, spin-polarised) on 4 vCPUs (AMD EPYC), summing to 95 s.", "r²SCAN single point, 6 runs (spin-polarised): from 12 s (20 atoms, 108 k-points, light settings) to 42 s (20 atoms, 500 k-points) on 16 vCPUs (AMD EPYC), summing to 2.3 min.", "r²SCAN relaxation, 5 runs (spin-polarised): from 14 s (10 atoms, 392 k-points, 5 steps) to 1.7 min (20 atoms, 500 k-points, 11 steps) on 16 vCPUs (AMD EPYC), summing to 3.5 min.", "r²SCAN relaxation (20 atoms, 196 k-points, spin-polarised, 5 steps): 5.2 min on 16 vCPUs (AMD EPYC).", "r²SCAN single point, 2 runs (20 atoms, 405 k-points, spin-polarised): 2.5 min each on 16 vCPUs (AMD EPYC).", "r²SCAN single point with band energies, 3 runs (20 atoms, 500 k-points, spin-polarised): from 49 s (bands at 41 k-points) to 92 s (bands at 170 k-points) on 16 vCPUs (AMD EPYC), summing to 3.4 min.", "Together these used 5.3 vCPU-hours."]}}